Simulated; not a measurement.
{"property": "adsorption energy", "adsorbate": "WCl5", "adsorbate_name": "tungsten pentachloride", "adsorbate_formula": "Cl5W", "surface": "α-quartz SiO₂(0001) with 9.7 geminal silanols per nm²", "series": ["Adsorption of compounds of W on α-quartz SiO₂(0001) with 9.7 geminal silanols per nm², changing the ligands", "Adsorption of the compounds MCl5 on α-quartz SiO₂(0001) with 9.7 geminal silanols per nm², changing the central atom M", "Adsorption of WCl5 on hydroxylated SiO₂, changing its form and face"], "definition": "The energy of the slab with one adsorbate, less those of the relaxed clean slab and the free adsorbate, so that a negative one means binding. It has no zero-point, thermal or spin–orbit term.", "method": "Plane-wave PAW DFT, with a dipole correction and Gaussian smearing of 0.01 eV, extrapolated to none. r²SCAN+rVV10 relaxed the slabs at a cutoff of 570 eV with the Γ point. rev-vdW-DF2, RPBE-D3, HSE06-D3 and ωB97M-V are self-consistent single points on those structures, at 510 eV (570 for ωB97M-V). D3 is the dftd3 library's, with zero damping for RPBE and Becke–Johnson damping for HSE06. The free adsorbate is in a box, at Γ. The DFT code's cutoffs are the middle of a smooth edge, and its single points have its search for lower electronic states. Its runs with the adsorbate are spin-polarised, with the total moment held.", "slab": "The slab was cut from the bulk crystal, with five planes of Si. Its lowest layers are held at the bulk's places, and their cut bonds are capped with OH. Its top was annealed with the learned potential PET-MAD-S 1.6, and r²SCAN+rVV10 then chose among several forms. Its cell has 35 Si, 84 O and 28 H, and one adsorbate on one side, which is 0.70 per nm².", "search": "The learned potential PET-MAD with D3 and another learned potential proposed poses from 208 starts and 48 further moves. DFT took a few steps in 10 trials, and went on to relax 4. The search was for the whole molecule, and didn't look for its reactions, whose products may lie much lower. Starts were put in contact, so a barrier may lie between the gas and a structure here.", "known_errors": "Against 14 measured energies of small molecules on hydroxylated silica, r²SCAN+rVV10 failed our check. It missed them by 0.51 eV on average (95% of their mean), mostly binding too strongly, and changes between like cases by 0.30 eV (326%). The other methods' errors in the energies were 83% in rev-vdW-DF2, 78% in RPBE-D3, 101% in HSE06-D3 and 93% in ωB97M-V. All but one of those cases set a powder against the best site of a small patch of glass, which has deep hollows and strained Si. They leave out additions across a Si–O bond, by a rule made after the first results. On quartz, the one crystal, r²SCAN+rVV10's error was 5%. None of those adsorbates had Cl or W. In 76 adsorptions of molecules on silicon and, less often, its oxide and nitride, mostly weak ones, the mean differences from our values corrected to CCSD(T) were 8% (0.05 eV) for r²SCAN+rVV10, 10% for rev-vdW-DF2, 12% for ωB97M-V, 15% for RPBE-D3 and 17% for HSE06-D3. In 70 random cases, two searches that were at least as thorough as this one differed by over 0.05 eV in five (by up to 1.2 eV, or about 50%), and in a sixth only one of them found a minimum with the molecule whole. So a lower structure is missed in a few per cent or more. In 25 cases, 1.3 to 2 times the area moved the energy by 0.02 eV on average (1%), and 0.19 at most. In 27 cases on nine crystalline faces, a slab half as thick again moved it by 0.01 eV on average (1%) and 0.08 at most, but on rutile TiO₂(110) the thickness moved it by up to 0.3 eV (12%).", "adsorption_energy_eV": {"r²SCAN+rVV10": -0.99, "rev-vdW-DF2": -0.77, "RPBE-D3": -0.76, "HSE06-D3": -1.01, "ωB97M-V": -1.02}, "agreement": "The 5 functionals agree on the sign. They span 0.26 eV, or 26% of r²SCAN+rVV10's value.", "log10_of_the_desorption_rate_per_s": {"about": "Only an estimate, which takes the binding energy for the barrier. Its prefactor of 1e16 per second is assumed, and could be off by two or three powers of ten. Each 0.1 eV of error in the energy is about another, and r²SCAN+rVV10 mostly binds too strongly, so the true rate is probably higher, and may lie outside the range. A reaction may come first.", "150 °C": {"r²SCAN+rVV10": 4, "range_over_the_functionals": [4, 7]}, "300 °C": {"r²SCAN+rVV10": 7, "range_over_the_functionals": [7, 9]}}, "in_r²SCAN+rVV10": {"geometry": {"about": "A bond here is a distance within 0.4 Å of the sum of two covalent radii, or 0.3 Å with H.", "binding": "Its W is bonded to 1 O of the surface. It accepts 1 hydrogen bond.", "bonds_to_the_surface": {"adsorbate W (which had bonds to 5 Cl) to surface O (which had bonds to 1 H and 1 Si)": {"ang": [2.25], "bond_index_ICOBI": [0.29]}}, "hydrogen_bonds_ang": [{"surface O–H···Cl": 2.16}], "height_of_its_lowest_Cl_over_the_outermost_O_ang": 1.91, "its_most_changed_bonds_free_and_adsorbed_ang": {"W–Cl": [[2.234, 2.304], [2.309, 2.366], [2.225, 2.274], [2.31, 2.304]]}, "largest_move_in_the_slab_but_for_H_ang": {"O": 0.65}, "shortest_distance_to_its_periodic_images_ang": 8.25}, "parts_of_the_energy_eV": {"straining_the_slab": 0.4, "straining_the_adsorbate": 0.5, "joining_the_two_in_those_shapes": -1.89}, "rVV10's_term_within_the_whole_eV": -0.44, "bader_charges_e": {"net_on_the_adsorbate's_atoms": -0.05, "at_its_closest_bonds_before_and_after": {"adsorbate W (which had bonds to 5 Cl)": [2.25, 2.36], "surface O (which had bonds to 1 H and 1 Si)": [-1.47, -1.46]}}, "dipole_of_the_free_adsorbate_debye": 0.58, "shift_of_the_vacuum_level_on_adsorption_eV": 0.26, "moments_muB": {"free_adsorbate": 1.0, "clean_slab": 0.0, "slab_with_the_adsorbate": 1.0, "of_which_on_the_adsorbate_by_hirshfeld": 0.97}, "vibrations": {"about": "Harmonic and unscaled. The slab is fixed but for atoms bonded to the adsorbate (unless 6.5 or more times as heavy as their partner), so some modes are partly the slab's. The zero-point change is with all of it fixed. The adsorbed list has only modes with over 12% of their kinetic energy on the adsorbate, so it may lack the W–O stretching against the surface, in which mostly the slab's lighter atom moves. Modes against the surface are rough, and those under 100 cm⁻¹ aren't listed.", "free_per_cm": [420, 410, 390, 362, 335, 188, 169, 166, 143, 108], "adsorbed_per_cm": [401, 378, 356, 339, 301, 196, 170, 167, 158, 140, 125, 111], "change_of_zero_point_energy_on_adsorption_eV": 0.02}, "structure": {"about": "In Å, from the slab's nearest atom, with z along the outward normal.", "cell_ang": [[12.878, 0.0, 0.0], [-6.439, 11.153, 0.0], [0.0, 0.0, 30.0]], "adsorbate": ["W -0.01 -2.67 2.01", "Cl 1.04 -4.72 2.14", "Cl -2.01 -3.74 2.02", "Cl -1.18 -0.64 1.69", "Cl 0.28 -2.27 4.19", "Cl 1.95 -1.65 1.35"], "nearest_atoms_of_the_slab": ["H 0.00 0.00 0.00", "O -0.25 -2.83 -0.22", "H -1.21 -2.77 -0.48", "H 1.23 -5.36 -0.60", "H -3.46 -3.67 -0.59", "H 2.56 0.76 -0.37", "O 0.48 0.41 -0.74", "O -3.03 -2.83 -0.85", "O 1.64 -4.55 -0.97", "O 1.89 -2.22 -1.90", "H 3.49 -4.04 -0.41", "H 4.75 -2.06 -0.49", "Si 0.77 -3.29 -1.47", "O 0.78 -7.07 -0.41", "O -3.86 -5.42 -0.44", "O 3.51 0.97 -0.40", "O 4.44 -3.82 -0.42", "H -0.18 -7.23 -0.40", "H -2.08 2.38 -0.43", "O 5.15 -1.20 -0.69", "O -1.13 2.59 -0.43", "O -2.60 -0.62 -1.94"]}}, "orbital_levels_from_the_vacuum_eV": {"about": "A thin slab's edges differ from a thick crystal's, and may be those of either face. An empty level within 1.2 eV of the vacuum is left out.", "r²SCAN+rVV10": {"clean_slab_over_the_whole_zone": {"highest_filled": -8.37, "lowest_empty": -1.91}, "free_adsorbate": {"highest_filled": -5.87, "lowest_empty": -5.34}, "with_the_adsorbate_on_the_mesh": {"highest_filled": -6.01, "lowest_empty": -5.41, "shares_of_those_on_the_adsorbate": [0.95, 0.97]}}, "HSE06": {"clean_slab_over_the_whole_zone": {"highest_filled": -9.29, "lowest_empty": -1.64}, "free_adsorbate": {"highest_filled": -6.64, "lowest_empty": -5.09}, "with_the_adsorbate_on_the_mesh": {"highest_filled": -6.77, "lowest_empty": -5.15, "shares_of_those_on_the_adsorbate": [0.95, 0.97]}}}, "runs_below": "They are those on the slab with its adsorbate, and any that ran out of memory. The references' had like inputs, and are left out with their warnings. The first steps were stopped after six on purpose, which the DFT code can call a failure.", "run_times": ["relaxations with a learned potential, and not DFT (153 atoms): 36 s on one shared H100.", "search for poses with the learned potential PET-MAD-S 1.6.0 and D3 (153 atoms): 2,210 s on 16 vCPUs (AMD EPYC).", "r²SCAN+rVV10 first steps from several poses in the DFT code, 3 runs (153 atoms): 512 to 1,183 s each on 8 vCPUs (AMD EPYC).", "r²SCAN+rVV10 relaxation, 4 runs (153 atoms): 254 to 459 s each on 8 vCPUs (AMD EPYC).", "r²SCAN+rVV10 forces at displaced structures, for vibrations, in the DFT code (153 atoms): 4,118 s on 8 vCPUs (AMD EPYC).", "r²SCAN+rVV10 single point (153 atoms): 1,181 s on 8 vCPUs (AMD EPYC).", "rev-vdW-DF2 and RPBE single points (153 atoms): 548 s on 8 vCPUs (AMD EPYC).", "HSE06 single point (153 atoms): 50 s on one H200.", "ωB97M-V single point (153 atoms): 137 s on one H200."]}